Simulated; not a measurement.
{"formula": "C10H18O6Zn", "space_group": "P2_1/c", "property": "relaxed structure and formation energy", "method": {"name": "r²SCAN+rVV10", "program": "dft", "known_error": "On molecular and organic crystals with hydrogen in our tests, none with a Hubbard U, it put 14 formation energies 0.1 eV per atom below their measured enthalpies, and made volumes 5% too small, on average. Its competing phases and elements may have used any of our builds. Put on one zero, their energies agreed within 0.13 meV per atom in nine of ten, but about one magnetic run in fifty ended in another state."}, "notes": ["The hull is built from a list of measured and predicted phases of these elements, in the same method. Most of those were relaxed by a learned potential and then loosely by DFT, which in a few left the potential's cell as it was.", "The formation energy leaves out zero-point energy, which matters with so much hydrogen.", "The cohesive energy is relative to free atoms, and not to free molecules.", "An organic compound can lie far above the hull and still keep, since its bonds change only over high barriers.", "The groups are judged by their atoms' distances, and leave out bonds to metals.", "A label such as H1 counts that element's sites, in the structure's order.", "The formation energy is relative to hcp Zn, H₂ molecules, graphite and O₂ molecules.", "Our list of phases has no other structure of this formula, so none was compared.", "In a crystal of molecules, the gap in r²SCAN+rVV10 was typically 35 to 45% narrower than by G₀W₀ in our tests."], "structure": {"cell": {"a": 10.657, "b": 5.273, "c": 10.959, "beta": 105.7}, "sites": [["Zn", "2a", 0, 0, 0], ["H", "4e", 0.0664, 0.2147, 0.7304], ["H", "4e", 0.0899, 0.0388, 0.6235], ["H", "4e", 0.2572, 0.555, 0.8963], ["H", "4e", 0.2904, 0.1649, 0.2896], ["H", "4e", 0.3422, 0.6472, 0.2879], ["H", "4e", 0.3577, 0.0369, 0.6593], ["H", "4e", 0.4093, 0.1105, 0.4368], ["H", "4e", 0.4196, 0.0468, 0.0689], ["H", "4e", 0.4661, 0.7215, 0.212], ["C", "4e", 0.2393, 0.1728, 0.9474], ["C", "4e", 0.2689, 0.6791, 0.6067], ["C", "4e", 0.3053, 0.1259, 0.3904], ["C", "4e", 0.3152, 0.0169, 0.0434], ["C", "4e", 0.3662, 0.6562, 0.1972], ["O", "4e", 0.0643, 0.2106, 0.6408], ["O", "4e", 0.1164, 0.1576, 0.9021], ["O", "4e", 0.1498, 0.7321, 0.5927]], "relaxed_in": "r²SCAN+rVV10", "before_relaxation": {"source": "a measured one from the Crystallography Open Database", "space_group": "P2_1/c", "cell": {"a": 10.799, "b": 5.374, "c": 11.126, "beta": 105.78}, "sites": [["Zn", "2a", 0, 0, 0], ["H", "4e", 0.0589, 0.223, 0.7128], ["H", "4e", 0.074, 0.072, 0.629], ["H", "4e", 0.2761, 0.5283, 0.9097], ["H", "4e", 0.2939, 0.1689, 0.3078], ["H", "4e", 0.338, 0.6567, 0.2811], ["H", "4e", 0.3559, 0.0094, 0.6676], ["H", "4e", 0.4014, 0.1448, 0.4386], ["H", "4e", 0.4039, 0.0381, 0.0723], ["H", "4e", 0.4466, 0.7268, 0.2136], ["C", "4e", 0.2398, 0.1684, 0.9531], ["C", "4e", 0.2644, 0.6769, 0.6099], ["C", "4e", 0.3089, 0.1372, 0.3974], ["C", "4e", 0.3134, 0.013, 0.0479], ["C", "4e", 0.3596, 0.6599, 0.2011], ["O", "4e", 0.0581, 0.2109, 0.6423], ["O", "4e", 0.1184, 0.1606, 0.9084], ["O", "4e", 0.1466, 0.7261, 0.5956]]}}, "values": {"formation_energy_eV_per_atom": -0.512, "energy_above_hull_meV_per_atom": 114, "cohesive_energy_eV_per_atom": 4.45, "band_gap_eV": 3.19, "gap_is_direct": true, "least_direct_gap_eV": 3.19, "density_g_per_cm3": 1.68, "volume_Å3_per_atom": 8.47, "magnetic_order": "none", "covalent_groups_of_non_metals_per_formula_unit": {"H2O": 2, "C5H7O2": 2}, "dimensions_of_bonding": 0, "is_polar": false, "nearest_neighbours_Å": {"H–O": 0.98, "H–C": 1.08, "C–O": 1.27, "Zn–O": 2.03}, "neighbours": {"Zn": "6 O (2 at 2.03, 2 at 2.05 and 2 at 2.15 Å) [ZnO₆ octahedron]", "H1 and H2": "1 O at 0.98 Å, facing 1 O at 1.80 to 1.84 Å (O–H···O 161 to 175°)", "H3, H4, H5, H6, H7, H8 and H9": "1 C at 1.08 to 1.09 Å", "C1 and C2": "1 O at 1.27 Å and 2 C at 1.41 to 1.50 Å", "C3 and C5": "3 H at 1.09 Å and 1 C at 1.50 Å", "C4": "1 H at 1.08 Å and 2 C at 1.41 Å (C–C–C 126°)", "O1": "2 H at 0.98 Å (106° apart) and 1 Zn at 2.15 Å", "O2 and O3": "1 C at 1.27 Å and 1 Zn at 2.03 to 2.05 Å (C–O–Zn 122 to 123°)"}, "lowest_mixture_of_other_formulas": [{"formula": "H2O", "space_group": "R-3", "share_of_atoms": 0.429, "formation_energy_eV_per_atom": -1.067, "structure_is_from": "the Materials Project"}, {"formula": "CH4", "space_group": "I-43m", "share_of_atoms": 0.286, "formation_energy_eV_per_atom": -0.258, "structure_is_from": "the Materials Project"}, {"formula": "C", "share_of_atoms": 0.229}, {"formula": "ZnO", "space_group": "P6_3mc", "share_of_atoms": 0.057, "formation_energy_eV_per_atom": -1.665, "structure_is_from": "the Materials Project"}], "energy_above_that_mixture_meV_per_atom": 114}, "measured": ["Measured at 100 K: a = 10.799 Å, b = 5.374 Å, c = 11.126 Å and β = 105.78° (Harbach et al., Acta Crystallographica E, 2003; COD 2202687). The relaxed volume is 4.6% smaller. In the measured cell, the relaxed fractional coordinates put every atom but H within 0.10 Å of its measured place, and every H within 0.27 Å. A measured place of H is often rough, above all where it was found with X-rays, which hardly see H and put it too near the atom that it is bonded to."], "notes_on_the_results": {"notes": ["DFT reaches this structure both by itself and after a learned potential has taken the relaxation's first steps. No distortion of lower symmetry was looked for, except any that an order of spins or orbitals brings, so the crystal may be unstable against one.", "The strongest bonds, judged by their lengths, form separate ZnH₁₈C₁₀O₆ groups, and the shortest contact between those is H–O at 1.80 Å. Between atoms other than H it is O–O at 2.78 Å.", "No moments survive from a start with parallel spins.", "The band gap is direct, at Γ. The conduction bands are as low at the zone-boundary point k = (0.5, 0, 0), to within 0.01 eV. Here k is in the reciprocal axes of the conventional cell."]}, "run_times": {"relaxation_and_ground_state": ["The learned potential PET-MAD, first guess at the structure, which DFT may not use (70 atoms): 51 s on 4 vCPUs (AMD EPYC).", "r²SCAN+rVV10 single point, 2 runs (70 atoms, spin-polarised): 12 s (24 k-points) and 20 s (16 k-points) on 16 vCPUs.", "r²SCAN+rVV10 relaxation, 4 runs (70 atoms): from 14 s (12 k-points, 9 steps) to 84 s (16 k-points, 13 steps) on 16 vCPUs, summing to 2.5 min.", "r²SCAN+rVV10 single point with band energies, 2 runs (70 atoms, 24 k-points): 10 s (bands at 17 k-points) and 32 s (bands at 47 k-points) on 16 vCPUs.", "Together these used 63 vCPU-minutes."]}}